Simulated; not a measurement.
{"material": "amorphous Ba₃₆Al₃₅Hf₂₉ oxide", "nominal_atomic_percent": {"Al": 14.2, "Ba": 14.6, "Hf": 11.76, "O": 59.43}, "how_its_cells_were_made": "The learned potential PET-MAD-S 1.6 cooled 6 melts of about 99 atoms (starting temperature 4200 to 4500 K) at 93 to 99 K/ps, with its pressure corrected to DFT's, to 45% of their starting temperature, and then to 300 K in a few ps. VASP, in r²SCAN+rVV10 without spin, then relaxed each glass's atoms and volume at 0 K. Springs kept the hot anions from pairing. So fast a quench leaves more disorder than a real glass has, and the composition may really crystallise or unmix.", "cell": "Number 5 of 6. One cell's values scatter about the glass's.", "atoms_in_the_cell": {"Al": 14, "Ba": 14, "Hf": 11, "O": 57}, "structure": {"method": "A learned potential's quench, last relaxed in r²SCAN+rVV10 by our DFT code.", "cubic_cell_side_angstrom": 11.649, "positions_angstrom": {"Al": [[10.51, 10.8, 0.61], [11.4, 9.17, 6.88], [1.88, 8.68, 4.4], [8.21, 5.24, 8.97], [5.19, 9.56, 4.09], [5.12, 5.48, 8.99], [0.73, 6.41, 2.04], [1.38, 5.81, 4.94], [3.83, 3.3, 7.53], [10.3, 6.21, 6.59], [10.4, 1.78, 8.65], [6.68, 3.25, 2.46], [1.01, 3.6, 2.7], [8.55, 11.42, 9.84]], "Ba": [[10.05, 8.44, 3.63], [10.06, 8.22, 9.95], [5.14, 6.52, 5.53], [3.99, 5.72, 1.48], [6.27, 8.68, 9.33], [6.39, 2.24, 9.89], [1.64, 11.62, 6.21], [10.12, 0.98, 4.03], [8.33, 10.82, 6.67], [1.53, 3.15, 9.71], [7.52, 3.62, 6.05], [2.71, 8.33, 8.2], [4.08, 0.99, 2.29], [9.52, 2.57, 0.41]], "Hf": [[6.75, 8.42, 1.92], [5.22, 0.35, 6.57], [7.46, 11.38, 1.43], [0.2, 3.38, 6.1], [4.55, 9.94, 0.41], [9.98, 4.64, 3.58], [1.21, 9.53, 1.45], [0.33, 11.39, 9.71], [3.68, 3.29, 4.72], [7.16, 5.56, 11.5], [4.03, 11.53, 9.34]], "O": [[1.22, 7.1, 3.74], [3.04, 5.32, 4.75], [10.8, 9.19, 1.2], [10.07, 10.81, 10.57], [5.26, 3.59, 3.46], [9.26, 5.28, 7.63], [6.39, 4.0, 0.88], [7.97, 6.73, 9.9], [3.98, 1.3, 5.19], [1.51, 4.89, 1.59], [6.68, 9.79, 0.27], [6.17, 8.09, 3.8], [0.39, 9.63, 8.57], [5.52, 10.43, 2.51], [3.63, 10.67, 7.54], [3.78, 4.34, 8.95], [10.38, 7.81, 7.27], [11.18, 1.68, 10.26], [11.23, 0.41, 7.97], [11.2, 3.16, 7.97], [2.11, 0.6, 9.54], [0.48, 1.75, 5.09], [4.71, 0.26, 11.31], [0.98, 9.79, 3.39], [11.01, 3.05, 2.42], [4.9, 8.04, 1.11], [8.74, 1.24, 8.82], [4.28, 1.72, 8.15], [9.53, 0.2, 1.58], [6.92, 1.26, 6.23], [1.27, 8.7, 6.05], [8.2, 3.88, 3.09], [5.79, 10.39, 5.51], [3.6, 8.85, 4.43], [9.64, 6.13, 4.94], [3.88, 9.61, 10.19], [4.84, 6.9, 8.01], [8.35, 9.92, 8.95], [6.62, 4.66, 8.46], [1.53, 7.61, 1.04], [2.29, 3.23, 6.63], [7.66, 6.78, 1.3], [9.99, 3.36, 5.24], [8.41, 4.28, 10.47], [8.14, 9.78, 2.52], [0.38, 5.63, 6.41], [0.59, 11.08, 0.21], [2.97, 10.42, 1.44], [5.93, 11.45, 8.56], [5.37, 5.9, 10.71], [4.88, 3.9, 6.28], [6.85, 1.49, 2.2], [2.49, 2.8, 3.09], [7.77, 0.5, 11.23], [10.62, 10.24, 5.73], [0.51, 4.48, 4.18], [10.69, 6.07, 2.3]]}}, "density": {"method": "The volume that VASP's r²SCAN+rVV10 gave after the learned potential's quench.", "known_error": "It was 4% from the measured density (root mean square) in 45 oxide glasses and dense films.", "g_per_cm3": 5.44}, "thermal_conductivity": {"method": "Calculated by the harmonic theory of Allen and Feldman, in r²SCAN+rVV10 without spin, by our plane-wave PAW DFT code. That relaxed the cell's atoms again at its volume, to 0.003 eV/Å, and found its force constants by perturbation theory, at 500 eV and Γ. They were interpolated to 4×4×4 wavevectors, with the long-ranged forces of the Born charges. A mode's diffusivity sums its couplings to the others by the heat flux, and we gave that sum's delta function a Gaussian's standard deviation of 1.1 meV, which is four spacings of the lower half of the modes. The modes have Bose–Einstein statistics, and the structure is frozen at every temperature. Anharmonicity, the long free paths of sound waves, any electrons' heat and a film's interfaces are left out.", "known_error": "It usually reads low, and it failed its check on films. For about 55 bulk oxide glasses at room temperature, it gave a median 0.8 of the measured value, and 0.65 to 1.1 for eight in ten. About a quarter of those were measured as diffusivities, which we multiplied by our own heat capacities. For 19 oxide and nitride films the median was 0.8 too, but that range was 0.5 to 1.6, and it predicted the changes between one laboratory's films no better than assuming none. In–Zn and In–Ga–Zn oxides read 0.45 to 0.75, and no oxide of Hf or Zr could be checked. Other temperatures are nearly unchecked, and the cold values can be much lower still, as Si₃N₄'s was at 100 K.", "at_300_k_w_per_m_k": 0.505, "along_x_y_and_z_at_300_k_w_per_m_k": [0.543, 0.512, 0.459], "by_temperature_w_per_m_k": {"100 K": 0.284, "150 K": 0.368, "200 K": 0.428, "250 K": 0.473, "300 K": 0.505, "400 K": 0.546, "500 K": 0.57, "600 K": 0.584}}, "dielectric_response": {"method": "Perturbation theory in r²SCAN+rVV10 by our DFT code, on a shifted 2×2×2 mesh, with the ions' part from the harmonic modes at Γ. One soft mode can dominate that part in a cell.", "known_error": "These weren't themselves checked against measurements. In 356 oxide cells both constants were a median 2% above those of a method in VASP, whose static constant erred by about 25% against measured oxides. That one was 1.6 to 1.8 times too high for five of nine films with much La or Zr, and only 0.4 to 0.6 of the four highest measured constants, those of Nb₂O₅, SrTa₂O₆, LaLuO₃ and a bismuth borate.", "electronic_dielectric_constant": 3.18, "static_dielectric_constant": 13.0, "mean_born_charges_e": {"Al": 2.59, "Ba": 2.67, "Hf": 4.32, "O": -2.13}}, "run_times": ["r²SCAN+rVV10 relaxation, perturbation theory with a field and Allen–Feldman sums in our DFT code (96 atoms): 611 s on 16 vCPUs (AMD EPYC)."]}